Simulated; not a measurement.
{"formula": "Fe3RhIr", "space_group": "Cmcm", "property": "orbital make-up of the electronic states", "method": {"name": "r²SCAN, with Löwdin's projections of the states", "program": "our DFT code", "known_error": "In our tests on 61 crystals, our DFT code and VASP agreed within 0.05 eV on a centre and 1 point on a share nine times in ten, but another choice of orbitals often changes a share by 10 to 60% of itself, and typically moves a centre by 0.1 eV, or by 0.3 for an early metal's d and 0.7 for a metal's p."}, "notes": ["Our DFT code projects the states on free atoms' orbitals, made orthogonal by Löwdin's method, and our own script averages over energy, so counts and shares are approximate.", "A shell's centre is the mean energy of the middle 80% of its filled states, over all its element's atoms, and its marks are the means around their 10% and 90% points. Its count includes its share of the bonds, so a formally empty shell has one too.", "Energies are from the Fermi level, and states are counted down to −12 eV. A shell may have gaps between its marks, so its centre is a mean and needn't be a level. Weight in a distant band can pull a mark far out, and the centre too.", "Densities of states are of both spins, and are converged to about 5%, except beside narrow peaks and in dips. Those at the Fermi level are averaged over about 0.1 eV, so beside a steep edge they take in its tail.", "The rest of the states lies in shells that aren't named, such as most elements' outer s, or in no orbital, as between the atoms. Most metals' empty p shells aren't projected on, so their neighbours' counts and shares take in part of that weight.", "These states are calculated without spin–orbit coupling, which would split Ir 5d.", "The remaining notes are on the crystal's structure and ground state.", "r²SCAN puts the magnetic metals Cr, Fe and Co too low in energy beside many of their compounds, so one that has been made can seem unstable, most of all where that element is among its competing phases.", "The magnetic orders were compared without spin–orbit coupling, which is strong on Rh and Ir, and can change which is lowest.", "r²SCAN can give a metal moments that are too large, or that the real one lacks, and can choose the wrong order."], "structure": {"cell": {"a": 4.184, "b": 15.06, "c": 4.183}, "sites": [["Fe", "4c", 0, 0.0466, 0.25], ["Fe", "4c", 0, 0.25, 0.25], ["Fe", "4c", 0, 0.4532, 0.25], ["Rh", "4c", 0, 0.649, 0.25], ["Ir", "4c", 0, 0.8515, 0.25]], "relaxed_in": "r²SCAN", "starting_structure": "a calculated one from the Alexandria database"}, "values": {"filled_shells": {"Fe 3d": {"electrons_per_atom": 6.5, "centre_eV": -3.48, "lower_mark_eV": -5.6, "upper_mark_eV": -1.3}, "Rh 4d": {"electrons_per_atom": 8.4, "centre_eV": -3.25, "lower_mark_eV": -5.6, "upper_mark_eV": -1.3}, "Ir 5d": {"electrons_per_atom": 8.1, "centre_eV": -3.33, "lower_mark_eV": -5.7, "upper_mark_eV": -1.1}}, "states_at_the_fermi_level_per_eV_per_atom": 0.7, "mean_states_per_eV_per_atom_in_ranges_from_the_fermi_level": {"−1.5 to 0 eV": 0.75, "−0.3 to 0 eV": 0.44, "0 to 0.3 eV": 0.75, "0 to 1.5 eV": 0.93}, "shares_at_the_fermi_level_percent": {"Fe 3d": 71, "Rh 4d": 10, "Ir 5d": 7, "the rest": 11}, "states_at_the_fermi_level_per_eV_per_atom_of_its_element": {"Fe 3d": 0.83, "Rh 4d": 0.37, "Ir 5d": 0.26}}, "ground_state": {"method": "r²SCAN", "program": "our DFT code", "energy_above_hull_meV_per_atom": 19, "magnetic_order": "ferromagnetic"}, "notes_on_the_results": {"notes": ["Within 1.5 eV of the Fermi level the density of states, per eV and atom and averaged over about 0.1 eV, is highest (1.34) at the upper end of that range. Within 1.5 eV of the Fermi level it is lowest (0.26) at −0.35 eV.", "The remaining notes are on the crystal's structure and ground state.", "The crystal's relaxation began in space group P2_1/m with 10 atoms in the primitive cell, and ended within 0.03 Å of the higher symmetry of space group Cmcm."]}, "run_times": {"this_property": ["Our DFT code, r²SCAN single point with density of states (10 atoms, 405 k-points, 2,304-point k-mesh for the density of states, spin-polarised): 2.9 min on 16 vCPUs (Intel Xeon)."]}}